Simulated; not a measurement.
{"formula": "BaBe2Si2O7", "space_group": "Pmn2_1", "property": "point defect", "of": {"defect": "Si on Be's site"}, "method": {"name": "DD-RSH-CAM supercell at one k-point, with the atoms held where r²SCAN left them after a search in PBEsol, and corrected for its size", "program": "VASP 6.6.1, with our DFT code for the band gap and the permittivities, and pydefect 0.10.1 for the correction"}, "notes": ["Charges from +2 to −4 were calculated, in a supercell of 96 atoms whose images lie 9.8 Å apart. There, at one mean-value k-point, away from Γ, VASP relaxed 29 defect structures with PBEsol, and then, with r²SCAN, the best at each charge that the defect held. A relaxation stops, often at its first step in the second functional, once it is predicted to gain under 4 meV more in the first or 8 meV in the second, and that gain is counted. One that runs out of steps may have up to 50 meV left. The size correction (after Kumagai and Oba) uses a static permittivity of 8.7 to 9.5 by axis.", "Only the nearest neighbours are listed, so longer bonds may be left out.", "In our tests on nine oxides of Zn, Cd or main-group metals, DD-RSH-CAM's gap was always wider than the measured one, by 0.7 eV on average. So this gap may be too wide, and levels may lie nearer one edge or both than is given.", "The remaining notes are on the crystal's structure and ground state.", "The gap in r²SCAN is typically 20 to 30% too narrow, by our tests."], "caution": "Some of these results are doubtful; see the notes after them.", "values": {"host_band_gap_eV": 9.87, "stable_charges": null, "transition_levels": [{"charges": "+2/0", "above_valence_band_eV": 6.89, "below_conduction_band_eV": 2.98}, {"charges": "0/-2", "above_valence_band_eV": 8.26, "below_conduction_band_eV": 1.6}, {"charges": "-2/-4", "above_valence_band_eV": null, "below_conduction_band_eV": null}]}, "structure": {"cell": {"a": 11.648, "b": 4.918, "c": 4.675}, "sites": [["Ba", "2a", 0, 0.2027, 0], ["Be", "4b", 0.2491, 0.8308, 0.007], ["Si", "4b", 0.1285, 0.675, 0.5209], ["O", "2a", 0, 0.7751, 0.4093], ["O", "4b", 0.133, 0.7302, 0.8603], ["O", "4b", 0.1394, 0.3553, 0.4522], ["O", "4b", 0.2231, 0.8663, 0.3579]], "relaxed_in": "r²SCAN", "starting_structure": "a measured one from the Crystallography Open Database"}, "ground_state": {"method": "r²SCAN", "program": "our DFT code", "energy_above_hull_meV_per_atom": 0, "magnetic_order": "none"}, "notes_on_the_results": {"notes": ["VASP then ran DD-RSH-CAM on seven of the defect's structures and on the perfect cell, with the atoms held. Those are the states that were stable in r²SCAN or might become so, and the hybrid hasn't tested any other charge. The valence-band top is the perfect cell's highest level, moved by r²SCAN's step from its k-point to the true top, and the gap of 9.9 eV is DD-RSH-CAM's by our DFT code. DD-RSH-CAM's share of exact exchange falls from 100% at short range to 34% at long range, which is the inverse of the crystal's electronic permittivity, and is half way between at 0.3 Å.", "The study in r²SCAN has these doubts. At a charge of −4, but for the move of the conduction-band bottom to HSE06's, electrons are bound hardly more deeply than in the perfect crystal, if at all, and may lie on the host. So that charge isn't counted. Whether a charge more negative than −2 is stable isn't known, since that turns on an energy that this method can't give. The hybrid ran only on its structures, so a level beside a charge of −4 isn't settled here either.", "As the Fermi level rises through the gap, the defect's charge seems to go from +2 to 0, then −2, then −4. (+2/0) lies 6.89 eV above the valence-band top and 2.98 eV below the conduction-band bottom. It takes more than one electron at once (negative U), and there the charge +1 lies 0.54 eV higher. (0/−2) lies 8.26 eV above the valence-band top and 1.60 eV below the conduction-band bottom. It takes more than one electron at once (negative U), and there the charge −1 lies 0.27 eV higher. (−2/−4) isn't settled, and came out 8.88 eV above the valence-band top and 0.99 eV below the conduction-band bottom. It takes more than one electron at once (negative U), and there the charge −3 lies 0.24 eV higher.", "Counting from the valence-band top, the study from r²SCAN's energies, in HSE06's gap of 7.6 eV, has (+2/0) at 5.22 eV; (0/−2) at 6.60 eV; (−2/−4) at 7.17 eV. That puts (+2/0) 2.42 eV, (0/−2) 1.04 eV and (−2/−4) 0.47 eV below HSE06's conduction-band bottom. Not all of that study's levels are settled.", "At a charge of +2, it has 4 O at 1.61 to 1.64 Å, where Be had 4 O at 1.59 to 1.68 Å. At a charge of 0, it has 4 O at 1.64 to 1.83 Å, where Be had 4 O at 1.59 to 1.68 Å, and lies 0.4 Å off the site, and one O atom has moved 1.2 Å off its site. At a charge of −2, it has 3 O at 1.67 to 1.78 Å, where Be had 4 O at 1.59 to 1.68 Å (of which 1 O is now 2.81 Å away), and lies 0.7 Å off the site, and one O atom has moved 1.3 Å off its site. At a charge of −4, it has 1 O at 1.94 Å and 2 Si at 2.28 to 2.36 Å, where Be had 4 O at 1.59 to 1.68 Å (of which 3 O are now 2.48 to 2.94 Å away), and lies 1.0 Å off the site, and one O atom has moved 2.3 Å away from the defect's site.", "At a charge of −2, DD-RSH-CAM leaves a force of 0.9 eV/Å, net of any in the perfect cell, on an atom, so that state might gain up to some tenths of an eV by relaxing."], "on_the_method": {"known_error": "This sort of defect wasn't checked systematically, but donors' levels deeper than 0.1 eV were 0.4 eV from measured ones on average, and anion vacancies' 0.2 eV."}}, "run_times": {"this_property": ["Our DFT code, r²SCAN DFPT permittivity and Born charges with their ground state (24 atoms, 32 k-points, further k-points of its own for the field's response): 24 s on 4 vCPUs (AMD EPYC).", "Our DFT code, RPA@r²SCAN dielectric matrix at one q-point with its ground state (24 atoms, 4 k-points, 1,117 empty bands, 150 eV screening cutoff): 32 s on 16 vCPUs (AMD EPYC).", "Our DFT code, DD-RSH-CAM single point (24 atoms, 18 k-points): 23 s on 16 vCPUs (AMD EPYC 9R45).", "Our DFT code, DD-RSH-CAM's screened stand-in single point with band energies (24 atoms, 18 k-points, bands at 2 k-points): 76 s on 16 vCPUs (Intel Xeon).", "Our DFT code, r²SCAN single point (24 atoms, 32 k-points): 13 s on 4 vCPUs (AMD EPYC).", "Our DFT code, HSE06 single point with band energies (24 atoms, 18 k-points, bands at 2 k-points): 61 s on 16 vCPUs (AMD EPYC).", "Our DFT code, r²SCAN single point with band energies (24 atoms, 72 k-points, bands at 4 k-points): 24 s on 4 vCPUs (AMD EPYC).", "Our DFT code, r²SCAN DFPT Γ-point phonons, permittivity and Born charges with their ground state (24 atoms, 32 k-points, further k-points of its own for the field's response): 42 s on 16 vCPUs (AMD EPYC).", "pydefect, finite-size charge corrections, 37 runs: 2 to 3 s each on 4 vCPUs, summing to 87 s.", "Its runs, timed or not, include those on the perfect crystal, and the semilocal search for the defect's structures."]}}